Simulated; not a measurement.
{"formula": "Rh2SbTe2", "space_group": "P6_3/mmc", "property": "electric field gradients and quadrupole couplings", "method": {"name": "r²SCAN+rVV10", "program": "dft", "known_error": "In our tests on 74 crystals, 83 quadrupole couplings of various elements lay typically 10% from the measured ones, and within 25% four times in five, though small ones can be far off."}, "notes": ["The gradients are for atoms at rest. Vzz is the tensor's principal value of largest size. A coupling is the size of eQVzz/h, for the isotope's tabulated quadrupole moment Q (Stone, IAEA, INDC(NDS)-0833, 2021).", "Spin–orbit coupling is left out, which can move the gradients at and beside Sb and Te. In our tests it moved some heavy elements' by next to nothing, and Bi's in Bi₂Se₃ by over half."], "caution": "Some of these results are doubtful; see the notes after them.", "values": {"sites": {"Rh": {"Vzz_1e21_V_per_m2": -1.95, "asymmetry": 0.0}, "Sb": {"Vzz_1e21_V_per_m2": 16.6, "asymmetry": 0.0, "Vzz_axis": "along c", "isotope": "121Sb", "quadrupole_coupling_size_MHz": 218, "highest_NQR_line_MHz": 65.3}, "Te": {"Vzz_1e21_V_per_m2": -4.61, "asymmetry": 0.0}}}, "structure": {"cell": {"a": 3.94, "c": 16.426}, "sites": [["Rh", "4e", 0, 0, 0.1648], ["Sb", "2c", "1/3", "2/3", 0.25], ["Te", "4f", "1/3", "2/3", 0.5813]], "relaxed_in": "r²SCAN+rVV10", "starting_structure": "a calculated one from the Alexandria database"}, "ground_state": {"method": "r²SCAN+rVV10", "program": "dft", "energy_above_hull_meV_per_atom": 46, "magnetic_order": "none"}, "notes_on_the_results": {"notes": ["By Löwdin's projections, Sb's p orbital along the axis of Vzz holds 1.00 electrons, and the two across it 1.13 each on average. These counts move charge from anions to cations, so they compare only between sites with like neighbours, and to about 0.03 electron. In our tests an imbalance of under 0.2 electron followed the gradient poorly.", "At Rh and Te, a coarser mesh of k-points may change the gradient by up to a quarter, or by 0.04 × 10²¹ V/m² where it is small."]}, "run_times": {"this_property": ["r²SCAN+rVV10 single point with electric field gradients, 2 runs (10 atoms): 13 s (1,024 k-points) and 15 s (2,205 k-points) on 16 vCPUs (AMD EPYC).", "r²SCAN+rVV10 single point (10 atoms, 507 k-points): 28 s on 4 vCPUs (AMD EPYC).", "Together these used 9.3 vCPU-minutes."]}}